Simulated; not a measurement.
{"defect": "a dangling bond on Si, backed by two O and one Si", "passivant": "B in place of the Si", "place": "1.4 Å into the amorphous SiO₂ from interface 1, Si(110) under SiO₂", "stack": "SiO₂ on Si(110)", "series": ["one dangling bond's passivants (at H123, a dangling bond on Si, backed by two O and one Si) in a stack of SiO₂ on Si(110), by the passivant", "B in place of the Si on the dangling bonds in a stack of SiO₂ on Si(110)", "B in place of the X (X is the site's own atom), at the dangling bond that H123 leaves in a stack of SiO₂ on Si(110), and in stacks of the same bonding, by the channel's share of Ge"], "model": "The clean cell has 231 atoms and is 10.9 × 11.5 Å in the plane. It repeats 19 Å of Si and 12 Å of amorphous SiO₂, with no vacuum. In the plane the Si has r²SCAN's lattice constant (a = 5.444 Å). The film is one small, fully bonded network of about 2.3 g/cm³, which stands in for the glass. The channel's atoms with one, two and three bonds to O number 10, 1 and 0 at interface 1, and 10, 0 and 0 at interface 2. The cell is one of 48 networks that were annealed by switching bonds under a model of springs, with six H atoms on chosen sorts of site. The learned potential PET-MAD relaxed the lowest, and r²SCAN chose among eight for a low energy, a clean gap, a small field in the channel and a usual density. The cell was aged until 47 anneals and pushes with PET-MAD proposed nothing that r²SCAN put 0.01 eV lower. r²SCAN then relaxed its atoms and its period. A real interface has many local structures, and this is only one.", "method": "Plane-wave PAW DFT in our DFT code, with waves that fade out about a cutoff of 510 eV and end at 561, the one k-point (¼, ¼, ¼) and 0.01 eV of Gaussian smearing. The meta-GGA r²SCAN and the screened hybrid HSE06 each relaxed all the atoms, at a fixed lattice. The learned potential PET-MAD, which knows no charge, relaxed 12 starts of the bare defect and 15 with the passivant, and proposed their forms. Rough neutral single points, and then the relaxed states' orbitals, suggested which charges could be stable with the Fermi level between about -1.6 and 2.7 eV on HSE06's scale below. No charge past ±4 was tried, nor past ±2 in a cell that differs from the clean one only by an O atom or an added H. r²SCAN relaxed the likeliest forms, and any that were built by rule, with the charge +1, 0 or −1 when bare and +2, 0 or −2 with the passivant. HSE06 relaxed the lowest of them, and further starts. Each charge's lowest state was then solved again with a free spin and a search for lower electronic states. A charge counts only if it stays at the defect, and its periodic images are removed by this study's own solution of Komsa and Pasquarello's model for layered dielectrics. The single points are only of the charges that HSE06 holds. So small a cell can't show a shallow level. A layer's band edges are calculated apart, in the same functional on a k-mesh, and lined up by the potential at its inner atoms. They are the bulk material's, and lack a thin layer's confinement, though a monolayer's are those of the lone sheet. A crystal's have r²SCAN's shift from spin–orbit coupling, which nothing else has, and a glass's lie in the tails of its bands. No energy has vibrations or temperature.", "known_errors": "Against 10 measured activation energies of H₂'s reaction with dangling bonds and of the H's loss, with zero-point terms, HSE06 was 0.35 eV off on average (16% of their size). That missed our marks, but beat predicting no change between like cases. The others' mean misses were: HISS 0.36 eV (17%), r²SCAN 0.39 eV (18%). At the Si and Ge of a channel, its barriers counted from H₂ in the gas were on average 0.33 eV too low (21%), and its energies to free an H atom 0.48 eV too high (18%). Some of the measured barriers count from H₂ dissolved in the oxide, which could move that first error by 0.1 eV (6%) either way. Those are all in Si, SiGe, SiC or SiO₂, and no other material's, passivant's or step's energy was checked. r²SCAN's anharmonic X–H stretches were on average 2.6% from 12 measured ones, some of them on free surfaces. That failed our check, as it did no better between like cases than predicting no change. Against 10 measured levels of dangling bonds at Si and SiC under SiO₂, HSE06 was 0.58 eV off on average (28% of the gap). That failed our check, as it did no better between like cases than predicting no change. On Si its +1/0 levels were on average 0.31 eV too low (28%), and its 0/−1 levels 0.13 eV too high (12%). On SiC those of a C adatom over a second-layer C, which may not be the measured centre, were 2.01 eV too high (62%). Against 46 measured levels of main-group defects in bulk crystals, placed in the middle of such stacks' channels, HSE06 gave a value for 43, and was 0.13 eV off on average (7% of the gap). That missed our marks, but beat predicting no change between like cases. Against 24 measured levels of transition metals placed likewise, HSE06 was 0.18 eV off on average (13% of the gap). That passed our check. Against 9 measured levels in insulators, which are less surely assigned, HSE06 gave a value for 7, and was 0.54 eV off on average (8% of the insulator's calculated gap), mostly too low. That missed our marks, but beat predicting no change between like cases. Against 36 measured valence offsets at insulators, HSE06 was 0.73 eV off on average (36% of their size), mostly too low. That missed our marks, but beat predicting no change between like cases. HSE06's isotropic hyperfine couplings were a median of 22% from 9 measured ones. That missed our marks, but beat predicting no change between like cases. This stack's HSE06 barrier for holes from Si into amorphous SiO₂, as a mean over its interfaces, is 0.91 eV (20%) under the median of 4 laboratories' measurements. This stack's HSE06 barrier for electrons from the valence edge of Si into amorphous SiO₂, as a mean over its interfaces, is 0.33 eV (8%) under the median of 2 laboratories' measurements. A 4×4 k-mesh moved r²SCAN's formation energies of seven defects by up to 0.03 eV (about 1%) in a stack on Si that is 12 Å wide, and a Si vacancy's by 0.18 eV (about 5%) in one of 11 Å. The search for forms had one round unless the method says two, and it can miss a lower one, above all in a glass. After one round, a harder search put some charge over 0.1 eV lower in r²SCAN in 18 of 70 random defects, by 0.55 eV on average (19% of those formation energies) and up to 1.3. After two, a third round did so in 8 of 50 others, by 0.47 eV on average (23% of those formation energies) and up to 1.0. A state with fewer than two unpaired electrons had our DFT code's light search for lower electronic states, and its standard one lowered none of 180 such states. In 139 defects, VASP's r²SCAN levels on the same structures differed by 0.02 eV on average (0.8% of the first layer's HSE06 gap). In 73 cases drawn at random, a wider search from another seed found a passivated form over 0.1 eV lower in r²SCAN for 21, by up to 3.44 eV (74% of its binding energy). In 69 cases, VASP's r²SCAN binding energy on the same structures differed by 0.03 eV on average (0.5%).", "notes": ["Bare: The defect may have further levels in its own layer's wider gap, since a charge whose orbital lies in the bands of Si can't be kept on it here.", "Bare: At a level outside the gap of Si, one of the two charges would in time give its carrier to those bands. It stays at the defect here, since this thin cell's gap is wider or its own atoms hold it.", "With the passivant: Other charges were tried only in r²SCAN, which gave none that HSE06 took up. This cell can't show a shallow level.", "With the passivant: The defect may have further levels in its own layer's wider gap, since a charge whose orbital lies in the bands of Si can't be kept on it here."], "conventions": "Edges, levels and orbitals count from each functional's own valence edge of Si, where that layer comes nearest to the bare defect. A built-in field makes that edge vary with depth, which moves any energy that changes the charge. A binding energy is what it takes to remove the passivant, and a reaction energy is negative where passivation gives energy off. A solid element has its r²SCAN structure, a dense k-mesh, and no spin unless it's Cr, Mn, Fe, Co or Ni. An energy at an edge or at mid-gap has the Fermi level there in Si, and each defect in its lowest held charge. Atoms keep their numbers in the clean stack, added ones follow those, and z runs across the layers. Each near atom is at its periodic image nearest the defect, so a bond may cross the cell's edge. An IAO charge is an atom's charge in our DFT code's intrinsic atomic orbitals.", "band_edges_eV": {"HSE06": {"Si": {"valence": 0.0, "conduction": 1.13}, "amorphous SiO₂": {"valence": -3.53, "conduction": 3.94}}, "HISS": {"Si": {"valence": 0.0, "conduction": 1.41}, "amorphous SiO₂": {"valence": -4.02, "conduction": 4.53}}, "TASK": {"Si": {"valence": 0.0, "conduction": 1.0}, "amorphous SiO₂": {"valence": -3.3, "conduction": 5.2}}, "r²SCAN": {"Si": {"valence": 0.0, "conduction": 0.76}, "amorphous SiO₂": {"valence": -2.95, "conduction": 3.41}}, "G₀W₀ from HSE06, in the bulk crystal, on HSE06's scale, with no like correction to the defect's levels": {"known_error": "G₀W₀'s edges aren't shown to be better than the hybrids'. It has no vertex terms or vibrations, its gap of Si is 1.41 eV, or 26% over the 1.12 measured at room temperature, and a start from r²SCAN made seven crystals' gaps 6 to 15% narrower.", "Si": {"valence": -0.55, "conduction": 0.86}}}, "reaction_energy_at_mid-gap_eV": {"exchanging atoms with α-rhombohedral B and Si": {"HSE06": -1.01, "HISS": -0.95, "r²SCAN": -0.93}}, "effect on the gap of Si": {"bare, it has a deep level in the gap; with the passivant, it is neutral across the gap": ["HSE06", "HISS", "r²SCAN"]}, "lowest_held_charges_as_the_Fermi_level_rises_through_that_gap": {"bare": {"HSE06": ["+1", "0"], "HISS": ["+1", "0"], "TASK": ["+1", "0"], "r²SCAN": ["+1", "0"]}, "passivated": {"HSE06": ["0"], "HISS": ["0"], "r²SCAN": ["0"]}}, "charge_transition_levels_eV": {"bare": {"+1/0": {"HSE06": 0.62, "HISS": 0.77, "TASK": 0.24, "r²SCAN": 0.29}, "0/−1": {"HSE06": 1.54, "HISS": 1.91, "TASK": 1.44, "r²SCAN": 1.25}}, "passivated": "No deep level was found."}, "agreement_of_the_functionals": {"all_give_the_reaction_with_the_elements_one_sign": true, "all_give_one_effect_on_the_gap": true}, "bare_at_mid-gap_in_HSE06": [{"charge": "+1", "net_spin_moment_mu_B": 0, "atoms": [{"atom": "Si122", "bonds_angstrom": {"O228": 1.576, "O189": 1.584, "Si113": 2.294}, "bond_angles_degrees": [116.7, 119.7, 123.3], "iao_charge": 1.4, "iao_charge_in_the_clean_stack": 1.2}], "largest_move_of_a_host_atom_angstrom": {"within 5 Å": 0.57, "beyond": 0.2}, "localised_orbitals": [{"eV": 1.14, "spin": "both", "filling": 0.0, "share_on_the_near_atoms": 0.68, "largest_shares": {"Si122": 0.33, "Si113": 0.08, "Si105": 0.06}}], "included_correction_for_periodic_images_eV": 0.07}], "passivated_in_HSE06": [{"charge": "0", "net_spin_moment_mu_B": 0, "atoms": [{"atom": "B232", "bonds_angstrom": {"O228": 1.356, "O189": 1.359, "Si113": 2.074}, "bond_angles_degrees": [118.5, 120.1, 121.2], "iao_charge": 0.42}], "new_bonds_angstrom": {"Si113–B232": 2.07, "O189–B232": 1.36, "O228–B232": 1.36}, "largest_move_of_a_host_atom_angstrom": {"within 5 Å": 0.32, "beyond": 0.23}, "included_correction_for_periodic_images_eV": 0.0, "near_atoms_angstrom": {"B232": [0.0, 0.0, 0.0], "O228": [0.22, 1.19, 0.62], "O189": [0.32, -1.16, 0.62], "Si113": [-0.97, 0.01, -1.83], "Si157": [1.07, -2.56, 0.24], "Si154": [0.9, 2.65, 0.36], "O226": [2.35, -2.14, -0.62], "O227": [2.29, 2.33, -0.41], "Si118": [-2.27, 1.98, -1.96], "O186": [0.13, -3.55, -0.64], "Si117": [-2.19, -1.99, -2.11], "O197": [0.02, 3.64, -0.57], "Si105": [0.45, 0.01, -3.77], "O193": [-3.16, 2.14, -0.57], "O222": [0.99, 3.39, 1.79], "O182": [1.51, -3.33, 1.58], "O205": [-3.13, -2.45, -0.83]}}], "charges_tried_and_not_held_with_the_passivant": {"r²SCAN": {"+2": "a hole lay in the stack's own filled states, wholly or in part", "−2": "an electron lay in the stack's own empty states, wholly or in part"}}, "run_times": ["r²SCAN relaxation in our DFT code, 13 runs (230 to 231 atoms): 48 to 189 s each on 16 vCPUs (AMD EPYC, AMD EPYC 9755, Intel Xeon 6975P-C).", "search of the defect's forms with the learned potential PET-MAD, 2 runs (230 atoms): 171 to 274 s each on 16 vCPUs (AMD EPYC).", "r²SCAN single point with a search for lower states in our DFT code, 5 runs (230 to 231 atoms): 84 to 151 s each on 16 vCPUs (AMD EPYC).", "r²SCAN rough single points on the proposed forms in our DFT code, 3 runs (230 atoms): 28 to 116 s each on 16 vCPUs (AMD EPYC, Intel Xeon).", "HSE06 relaxation in our DFT code, 5 runs (230 to 231 atoms): 184 to 386 s each on 16 vCPUs (AMD EPYC).", "HSE06 single point with a search for lower states in our DFT code (231 atoms): 36 s on one H100.", "HSE06 relaxation in our DFT code (230 atoms): 28 s on one H200.", "HSE06 single point with a search for lower states in our DFT code, 3 runs (230 atoms): 28 to 47 s each on one H200.", "HISS single point with a search for lower states in our DFT code, 3 runs (230 atoms): 53 to 62 s each on one H200.", "HISS single point with a search for lower states in our DFT code (231 atoms): 59 s on one H100.", "TASK single point with a search for lower states in our DFT code, 4 runs (230 to 231 atoms): 85 to 161 s each on 16 vCPUs (AMD EPYC).", "HSE06 single point with a search for lower states in our DFT code (230 atoms): 590 s on 32 vCPUs (AMD EPYC).", "HISS single point with a search for lower states in our DFT code (230 atoms): 1,413 s on 32 vCPUs (Intel Xeon)."]}